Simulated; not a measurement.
{"fragment": "CH", "formula": "CH", "covered_by": "Si*, 18 in the cell, or 16.1 a nm²", "face": "CoSi₂(111)", "about": "Part of a network of reactions for the thermal atomic layer deposition of CoSi2 on itself. The slab was cut from the crystal at rev-vdW-DF2's lattice (a = 5.349 Å), and is 10.7 Å thick, with its lowest 50% of atoms held and Si outermost. In rev-vdW-DF2 it had the lowest surface energy of 18 endings of 9 low-index faces that aren't polar, each in its smallest cell, at chemical potentials midway between those of the film's equilibria with its two neighbouring solids. In rev-vdW-DF2's tests of this slab with Cl, CO and an adatom, a finer k-mesh than the energies' moved an energy of adsorption by up to 0.02 eV (1.6%), a wider cell (where the site was the same) by 0.01 eV (1.2%), and more held layers by 0.09 eV (7.5%), where the percentages are of those energies' mean size.", "method": "Plane-wave PAW DFT in our DFT code. rev-vdW-DF2 made the structures and vibrations, from starts that learned potentials proposed, and r²SCAN+rVV10, optB88-vdW and RPBE are single points on those structures. optB88-vdW is close kin to rev-vdW-DF2, so their agreement shows little. RPBE has no dispersion, so it binds large fragments too weakly, to the slab and to each other. A star marks what is adsorbed. Energies are electronic, with no zero-point energy unless they say so. PET-MAD ran with D3 dispersion. The slab is Co36Si72, with its lowest 54 atoms held, in a cell of 1.12 nm² by 27.5 Å, with a dipole correction. Its k-mesh is 2×2 shifted for structures and 3×3 shifted for energies, which are extrapolated from a Gaussian smearing of 0.2 eV. Each energy had a search for lower electronic states. rev-vdW-DF2's also tested for a magnet, and the other methods have spin only where it found one. In a bond or a structure the slab's atoms are marked (s) and the layer's (l), and z is from the slab's highest atom under the layer alone. Atoms count as bonded within 1.22 times the sum of their covalent radii plus 0.1 Å, and hollows of different stacking aren't told apart. Wavenumbers are with the slab held still, so by the reduced mass the stretch of a bond to one of its atoms is too low, by up to about half where that atom is much the lighter. The layer is held still too, so the stretch of a heavy atom's bond to one of its light atoms can be several times too low. The layer serves as the surface. Its atoms stay near their places in the lowest arrangement found in which all touch the slab, and none of the slab's moves by over about 1.8 Å. Each energy is taken against that layer alone. Whatever the equation names is added to the whole layer. Whether such a layer would form, or last at a process's temperature, isn't tested here.", "the_layer_alone_in_rev-vdW-DF2": {"copies_by_their_bonds": {"Si to 1 Si": 9, "Si to 1 Co and 3 Si": 9}, "contacts_of_bonding_length_between_copies": {"Si–Si": 27}}, "known_errors": ["Against 9 binding energies of H, O and small molecules on Ru, Rh and Ir, derived from measurements, the mean absolute error was 0.33 eV (29% of the mean size) in rev-vdW-DF2, 0.49 (43%) in r²SCAN+rVV10, 0.33 (29%) in optB88-vdW and 0.29 (25%) in RPBE. In rev-vdW-DF2, all of them were too strong. RPBE's error is mostly that of NH₃ and two alkanes, which it binds too weakly or not at all. In rev-vdW-DF2, 7 differences between them of over 0.2 eV (0.61 on average) were 25% off, and 100% had the right sign. So rev-vdW-DF2 missed our pass mark (0.2 eV and 25%, with differences under 50% off and 85% right in sign). Trends between faces are barely tested. No measured case had a halogen, a precursor or a large ligand, or was on Mo or a compound.", "That check is of clean faces. Among spectators only two values were checked, water's binding among O on Ru and CO's barrier to burning among O on Rh (with 0.44 of a layer, against the measured 0.5), and the mean absolute error was 0.18 eV (20% of the mean size) in rev-vdW-DF2, 0.33 (37%) in r²SCAN+rVV10, 0.18 (21%) in optB88-vdW and 0.27 (30%) in RPBE. These are too few for a pass.", "A lower arrangement may exist. A fragment that is no step's reactant has seldom had such a start.", "Of 161 random states and tops on covered faces, a search twice as long from another seed found one lower by over 0.1 eV for 29 (18%), by 1.12 eV at most, and only a higher one for 25. It found one for 1 of the 2 that had none.", "In 14 random cases with no spin in the narrower cells, VASP's r²SCAN+rVV10 gave the saddles' heights over their two ends within 0.008 eV of this program's on average (1.0% of their mean size), and 0.04 eV at worst."], "search": "The learned potential PET-MAD relaxed 32 starts, and then 16 changes to the lowest. Another learned potential relaxed the lowest again, with more starts. DFT relaxed 3 of the proposed structures. The given state is from one that was taken from the path of a step.", "reaction": "CH4(g) → CH* + 1.5 H2(g)", "its_energy_eV": {"covered": {"rev-vdW-DF2": 2.39, "r²SCAN+rVV10": 2.46, "optB88-vdW": 2.43, "RPBE": 2.76, "range": "0.37 eV, 15% of their mean size (0.07 eV without RPBE)", "signs": "agree"}, "clean": {"rev-vdW-DF2": 1.89, "r²SCAN+rVV10": 1.9, "optB88-vdW": 1.95, "RPBE": 2.31}}, "rise_from_the_clean_face_eV": {"rev-vdW-DF2": 0.5, "r²SCAN+rVV10": 0.56, "optB88-vdW": 0.48, "RPBE": 0.45, "range": "0.11 eV, 22% of their mean size (0.08 eV without RPBE)", "signs": "agree"}, "in_rev-vdW-DF2": {"bonded": "C to 3 Si", "bonded_on_the_clean_face": "C to 2 Co and 2 Si", "bonds_to_the_slab_Å": {"C1–Si(l)": [1.9, 1.91, 1.94]}, "own_bonds_Å": {"C1–H2": 1.1}, "bader_charge_e": -1.89, "bader_charges_e": {"C1": -1.96, "H2": 0.07}, "work_function_eV": {"the_layer_alone": 5.13, "with_it": 4.86}, "wavenumbers_cm-1": "413 520 558 804 961 3002", "structure_Å": "C1 0.00 0.00 3.06; H2 -0.01 0.62 3.97; Si(l) 0.09 1.11 1.52; Si(l) -1.75 -0.56 2.54; Si(l) 1.80 -0.54 2.61"}, "run_times": ["a search for a fragment's layers with the learned potential PET-MAD (134 atoms): 4,875 s on 16 vCPUs (AMD EPYC).", "anneals by molecular dynamics, and relaxations with a learned potential, and not DFT (126 atoms): 145 s on one shared H100.", "relaxations with a learned potential, and not DFT, 2 runs (126 to 128 atoms): 2 to 3 s each on one shared H100.", "rev-vdW-DF2 relaxation of a slab in our DFT code, 6 runs (126 to 128 atoms): 55 to 243 s each on 16 vCPUs (AMD EPYC, Intel Xeon).", "rev-vdW-DF2 single point on a slab in our DFT code, with a search for lower electronic states, 3 runs (126 to 128 atoms): 25 to 431 s each on 16 vCPUs (AMD EPYC, Intel Xeon).", "a search for a fragment's poses with the learned potential PET-MAD (128 atoms): 263 s on 16 vCPUs (Intel Xeon).", "r²SCAN+rVV10 single point on a slab in our DFT code, with a search for lower electronic states, 2 runs (126 to 128 atoms): 186 to 188 s each on 16 vCPUs (AMD EPYC).", "optB88-vdW single point on a slab in our DFT code, with a search for lower electronic states, 2 runs (126 to 128 atoms): 50 to 59 s each on 16 vCPUs (AMD EPYC).", "RPBE single point on a slab in our DFT code, with a search for lower electronic states, 2 runs (126 to 128 atoms): 35 to 60 s each on 16 vCPUs (AMD EPYC).", "rev-vdW-DF2 force constants of an adsorbate by finite differences in our DFT code (128 atoms): 261 s on 16 vCPUs (Intel Xeon)."]}